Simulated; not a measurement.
{"material": "amorphous NbYO₄ on GaN", "family": "amorphous insulators on GaN and silicon carbide", "design": {"channel": "GaN", "host": "Y", "guest": "Nb", "share": 0.5, "nitrogen": 0}, "what": "one periodic stack of amorphous NbYO₄ and GaN(0001), with two interfaces", "formula": "Ga120Nb17Y17H18N120O77", "method": "Quenched from the melt with the learned potential PET-MAD, and partly relaxed in r²SCAN with the channel's inner planes held. The barriers use this stack's line-up, HSE06 edges for the channel, and dielectric-dependent PBE0 edges for the vibrating glass. The channel is two mirrored halves, whose backs are capped with hydrogen and face each other across a gap.", "check_against_measurements": {"summary": "Barriers for holes were compared with 18 photoemission values from three groups, mostly of simple oxides on GaN. A change of insulator within one group's values was 0.63 eV off, against 1.03 eV for predicting no change, but among the metal oxides alone it was hardly better than predicting no change. Barriers for electrons failed the same check (1.6 eV off, no better than no change), and oxynitrides, the interface's own dipole and the other properties are unchecked.", "properties": {"barrier for holes": {"bar": "missed, with an error in a change of 0.63 eV, where 0.5 was allowed and predicting no change gives 1.03", "least_change_taken_as_resolved": "0.65 eV"}}, "failed": {"barrier for electrons": "an error in a change of 1.63 eV, against a bar of 0.50 and 1.60 for predicting no change"}}, "known_limit": "Against 12 measured cases on GaN and SiC, ten of this method's conduction edges were within about 0.8 eV, as often high as low. MgO's was about 3 eV too low, and that of an oxide of Al and Ti 1.5 eV too high. So a change in the barrier for electrons between insulators was no better than predicting none.", "caveats": ["By our own rule, a cell is partly crystallised if its cations' strongest Bragg peak is over half a perfect crystal's. Glassy ones have 0.15 to 0.4 of it, and some lie between.", "The hybrid's gaps of these glasses can miss those of real films by about 2 eV either way. Silica's is 9.9 eV against a measured 8.9 (Afanas'ev and Stesmans, 2000), and MgO's barriers on GaN are 2.3 eV for holes and 0.1 for electrons, against a measured 1.2 and 2.8 (Supardan and colleagues, 2019)."], "quench_ps": 13.8, "partly_crystallised": false, "strongest_bragg_peak_of_the_cations": 0.286, "barriers_ev": {"electrons": 1.267, "holes": 1.026}, "r2scan_gap_at_one_k_point_ev": 2.295, "largest_force_left_ev_angstrom": 0.046, "structure_from_learned_potential": {"lattice_angstrom": [[9.567, 5.524, 0.0], [-9.567, 5.524, 0.0], [0.0, 0.0, 47.154]], "sites_fractional": [["Ga", 0.9966, 0.4939, 0.5955], ["Ga", 0.1661, 0.8301, 0.5984], ["Ga", 0.0034, 0.0021, 0.5948], ["Ga", 0.1728, 0.3417, 0.5964], ["Ga", 0.3397, 0.6706, 0.5959], ["Ga", 0.336, 0.1676, 0.5886], ["Ga", 0.5001, 0.507, 0.598], ["Ga", 0.6706, 0.8385, 0.5954], ["Ga", 0.5034, 0.0024, 0.5964], ["Ga", 0.6691, 0.3357, 0.5953], ["Ga", 0.8332, 0.6677, 0.5944], ["Ga", 0.8336, 0.1677, 0.5909], ["N", 0.1671, 0.6649, 0.5829], ["N", 0.3308, 0.9976, 0.582], ["N", 0.1698, 0.1716, 0.5821], ["N", 0.3369, 0.504, 0.5811], ["N", 0.5045, 0.8373, 0.5814], ["N", 0.5019, 0.3386, 0.5828], ["N", 0.6664, 0.6691, 0.5818], ["N", 0.838, 0.0016, 0.5804], ["N", 0.6657, 0.1687, 0.5804], ["N", 0.8328, 0.5005, 0.5807], ["N", 0.0044, 0.8362, 0.5822], ["N", 0.0045, 0.3329, 0.5809], ["Ga", 0.1669, 0.6664, 0.541], ["Ga", 0.3326, 0.9972, 0.5399], ["Ga", 0.1655, 0.1677, 0.5396], ["Ga", 0.3343, 0.501, 0.5403], ["Ga", 0.5007, 0.8335, 0.5403], ["Ga", 0.5023, 0.3365, 0.5399], ["Ga", 0.6662, 0.6669, 0.5405], ["Ga", 0.8333, 0.9991, 0.5394], ["Ga", 0.6655, 0.1666, 0.5396], ["Ga", 0.8336, 0.5001, 0.5399], ["Ga", 0.0012, 0.8335, 0.5406], ["Ga", 0.0015, 0.3343, 0.5397], ["N", 0.0, 0.5, 0.5264], ["N", 0.1667, 0.8333, 0.5264], ["N", 0.0, 0.0, 0.5264], ["N", 0.1667, 0.3333, 0.5264], ["N", 0.3333, 0.6667, 0.5264], ["N", 0.3333, 0.1667, 0.5264], ["N", 0.5, 0.5, 0.5264], ["N", 0.6667, 0.8333, 0.5264], ["N", 0.5, 0.0, 0.5264], ["N", 0.6667, 0.3333, 0.5264], ["N", 0.8333, 0.6667, 0.5264], ["N", 0.8333, 0.1667, 0.5264], ["Ga", 0.0, 0.5, 0.4849], ["Ga", 0.1667, 0.8333, 0.4849], ["Ga", 0.0, 0.0, 0.4849], ["Ga", 0.1667, 0.3333, 0.4849], ["Ga", 0.3333, 0.6667, 0.4849], ["Ga", 0.3333, 0.1667, 0.4849], ["Ga", 0.5, 0.5, 0.4849], ["Ga", 0.6667, 0.8333, 0.4849], ["Ga", 0.5, 0.0, 0.4849], ["Ga", 0.6667, 0.3333, 0.4849], ["Ga", 0.8333, 0.6667, 0.4849], ["Ga", 0.8333, 0.1667, 0.4849], ["N", 0.1667, 0.6667, 0.4713], ["N", 0.3333, 1.0, 0.4713], ["N", 0.1667, 0.1667, 0.4713], ["N", 0.3333, 0.5, 0.4713], ["N", 0.5, 0.8333, 0.4713], ["N", 0.5, 0.3333, 0.4713], ["N", 0.6667, 0.6667, 0.4713], ["N", 0.8333, 1.0, 0.4713], ["N", 0.6667, 0.1667, 0.4713], ["N", 0.8333, 0.5, 0.4713], ["N", 0.0, 0.8333, 0.4713], ["N", 1.0, 0.3333, 0.4713], ["Ga", 0.1667, 0.6667, 0.4298], ["Ga", 0.3333, 1.0, 0.4298], ["Ga", 0.1667, 0.1667, 0.4298], ["Ga", 0.3333, 0.5, 0.4298], ["Ga", 0.5, 0.8333, 0.4298], ["Ga", 0.5, 0.3333, 0.4298], ["Ga", 0.6667, 0.6667, 0.4298], ["Ga", 0.8333, 1.0, 0.4298], ["Ga", 0.6667, 0.1667, 0.4298], ["Ga", 0.8333, 0.5, 0.4298], ["Ga", 0.0, 0.8333, 0.4298], ["Ga", 1.0, 0.3333, 0.4298], ["N", 0.0, 0.5, 0.4162], ["N", 0.1667, 0.8333, 0.4162], ["N", 0.0, 0.0, 0.4162], ["N", 0.1667, 0.3333, 0.4162], ["N", 0.3333, 0.6667, 0.4162], ["N", 0.3333, 0.1667, 0.4162], ["N", 0.5, 0.5, 0.4162], ["N", 0.6667, 0.8333, 0.4162], ["N", 0.5, 0.0, 0.4162], ["N", 0.6667, 0.3333, 0.4162], ["N", 0.8333, 0.6667, 0.4162], ["N", 0.8333, 0.1667, 0.4162], ["Ga", 0.0, 0.5, 0.3747], ["Ga", 0.1667, 0.8333, 0.3747], ["Ga", 0.0, 0.0, 0.3747], ["Ga", 0.1667, 0.3333, 0.3747], ["Ga", 0.3333, 0.6667, 0.3747], ["Ga", 0.3333, 0.1667, 0.3747], ["Ga", 0.5, 0.5, 0.3747], ["Ga", 0.6667, 0.8333, 0.3747], ["Ga", 0.5, 0.0, 0.3747], ["Ga", 0.6667, 0.3333, 0.3747], ["Ga", 0.8333, 0.6667, 0.3747], ["Ga", 0.8333, 0.1667, 0.3747], ["N", 0.1667, 0.6667, 0.3611], ["N", 0.3333, 1.0, 0.3611], ["N", 0.1667, 0.1667, 0.3611], ["N", 0.3333, 0.5, 0.3611], ["N", 0.5, 0.8333, 0.3611], ["N", 0.5, 0.3333, 0.3611], ["N", 0.6667, 0.6667, 0.3611], ["N", 0.8333, 1.0, 0.3611], ["N", 0.6667, 0.1667, 0.3611], ["N", 0.8333, 0.5, 0.3611], ["N", 0.0, 0.8333, 0.3611], ["N", 1.0, 0.3333, 0.3611], ["H", 0.3333, 1.0, 0.3395], ["H", 0.1667, 0.1667, 0.3395], ["H", 0.3333, 0.5, 0.3395], ["H", 0.5, 0.8333, 0.3395], ["H", 0.6667, 0.6667, 0.3395], ["H", 0.6667, 0.1667, 0.3395], ["H", 0.8333, 0.5, 0.3395], ["H", 0.0, 0.8333, 0.3395], ["H", 1.0, 0.3333, 0.3395], ["Ga", 0.0033, 0.508, 0.0002], ["Ga", 0.1694, 0.8374, 0.9975], ["Ga", 0.0033, 0.0023, 0.0017], ["Ga", 0.169, 0.3382, 0.0013], ["Ga", 0.3383, 0.6707, 0.0001], ["Ga", 0.3352, 0.1686, 0.9997], ["Ga", 0.4984, 0.499, 0.0044], ["Ga", 0.6688, 0.8317, 0.0016], ["Ga", 0.5074, 0.9985, 0.9987], ["Ga", 0.6652, 0.3314, 0.002], ["Ga", 0.8349, 0.6677, 0.9994], ["Ga", 0.8395, 0.1675, 0.9983], ["N", 0.1719, 0.6738, 0.0133], ["N", 0.3388, 0.0011, 0.0117], ["N", 0.1704, 0.1716, 0.014], ["N", 0.3343, 0.5042, 0.0151], ["N", 0.5033, 0.8336, 0.0143], ["N", 0.4983, 0.3314, 0.015], ["N", 0.6704, 0.6658, 0.0147], ["N", 0.8352, 0.0001, 0.0137], ["N", 0.6719, 0.166, 0.0128], ["N", 0.833, 0.5008, 0.0131], ["N", 0.0016, 0.8322, 0.0132], ["N", 0.0001, 0.3381, 0.0131], ["Ga", 0.1678, 0.6683, 0.0547], ["Ga", 0.334, 0.9996, 0.054], ["Ga", 0.1679, 0.1678, 0.0553], ["Ga", 0.3329, 0.501, 0.0559], ["Ga", 0.5, 0.8332, 0.0552], ["Ga", 0.4992, 0.3322, 0.0559], ["Ga", 0.6682, 0.6672, 0.0557], ["Ga", 0.8336, 0.0004, 0.0551], ["Ga", 0.6675, 0.1657, 0.0546], ["Ga", 0.8336, 0.5005, 0.0549], ["Ga", 0.0005, 0.8326, 0.0548], ["Ga", 0.9994, 0.3338, 0.0547], ["N", 0.0, 0.5, 0.0687], ["N", 0.1667, 0.8333, 0.0687], ["N", 0.0, 0.0, 0.0687], ["N", 0.1667, 0.3333, 0.0687], ["N", 0.3333, 0.6667, 0.0687], ["N", 0.3333, 0.1667, 0.0687], ["N", 0.5, 0.5, 0.0687], ["N", 0.6667, 0.8333, 0.0687], ["N", 0.5, 0.0, 0.0687], ["N", 0.6667, 0.3333, 0.0687], ["N", 0.8333, 0.6667, 0.0687], ["N", 0.8333, 0.1667, 0.0687], ["Ga", 0.0, 0.5, 0.1102], ["Ga", 0.1667, 0.8333, 0.1102], ["Ga", 0.0, 0.0, 0.1102], ["Ga", 0.1667, 0.3333, 0.1102], ["Ga", 0.3333, 0.6667, 0.1102], ["Ga", 0.3333, 0.1667, 0.1102], ["Ga", 0.5, 0.5, 0.1102], ["Ga", 0.6667, 0.8333, 0.1102], ["Ga", 0.5, 0.0, 0.1102], ["Ga", 0.6667, 0.3333, 0.1102], ["Ga", 0.8333, 0.6667, 0.1102], ["Ga", 0.8333, 0.1667, 0.1102], ["N", 0.1667, 0.6667, 0.1237], ["N", 0.3333, 1.0, 0.1237], ["N", 0.1667, 0.1667, 0.1237], ["N", 0.3333, 0.5, 0.1237], ["N", 0.5, 0.8333, 0.1237], ["N", 0.5, 0.3333, 0.1237], ["N", 0.6667, 0.6667, 0.1237], ["N", 0.8333, 1.0, 0.1237], ["N", 0.6667, 0.1667, 0.1237], ["N", 0.8333, 0.5, 0.1237], ["N", 0.0, 0.8333, 0.1237], ["N", 1.0, 0.3333, 0.1237], ["Ga", 0.1667, 0.6667, 0.1652], ["Ga", 0.3333, 1.0, 0.1652], ["Ga", 0.1667, 0.1667, 0.1652], ["Ga", 0.3333, 0.5, 0.1652], ["Ga", 0.5, 0.8333, 0.1652], ["Ga", 0.5, 0.3333, 0.1652], ["Ga", 0.6667, 0.6667, 0.1652], ["Ga", 0.8333, 1.0, 0.1652], ["Ga", 0.6667, 0.1667, 0.1652], ["Ga", 0.8333, 0.5, 0.1652], ["Ga", 0.0, 0.8333, 0.1652], ["Ga", 1.0, 0.3333, 0.1652], ["N", 0.0, 0.5, 0.1788], ["N", 0.1667, 0.8333, 0.1788], ["N", 0.0, 0.0, 0.1788], ["N", 0.1667, 0.3333, 0.1788], ["N", 0.3333, 0.6667, 0.1788], ["N", 0.3333, 0.1667, 0.1788], ["N", 0.5, 0.5, 0.1788], ["N", 0.6667, 0.8333, 0.1788], ["N", 0.5, 0.0, 0.1788], ["N", 0.6667, 0.3333, 0.1788], ["N", 0.8333, 0.6667, 0.1788], ["N", 0.8333, 0.1667, 0.1788], ["Ga", 0.0, 0.5, 0.2203], ["Ga", 0.1667, 0.8333, 0.2203], ["Ga", 0.0, 0.0, 0.2203], ["Ga", 0.1667, 0.3333, 0.2203], ["Ga", 0.3333, 0.6667, 0.2203], ["Ga", 0.3333, 0.1667, 0.2203], ["Ga", 0.5, 0.5, 0.2203], ["Ga", 0.6667, 0.8333, 0.2203], ["Ga", 0.5, 0.0, 0.2203], ["Ga", 0.6667, 0.3333, 0.2203], ["Ga", 0.8333, 0.6667, 0.2203], ["Ga", 0.8333, 0.1667, 0.2203], ["N", 0.1667, 0.6667, 0.2339], ["N", 0.3333, 1.0, 0.2339], ["N", 0.1667, 0.1667, 0.2339], ["N", 0.3333, 0.5, 0.2339], ["N", 0.5, 0.8333, 0.2339], ["N", 0.5, 0.3333, 0.2339], ["N", 0.6667, 0.6667, 0.2339], ["N", 0.8333, 1.0, 0.2339], ["N", 0.6667, 0.1667, 0.2339], ["N", 0.8333, 0.5, 0.2339], ["N", 0.0, 0.8333, 0.2339], ["N", 1.0, 0.3333, 0.2339], ["H", 0.3333, 1.0, 0.2555], ["H", 0.1667, 0.1667, 0.2555], ["H", 0.3333, 0.5, 0.2555], ["H", 0.5, 0.8333, 0.2555], ["H", 0.6667, 0.6667, 0.2555], ["H", 0.6667, 0.1667, 0.2555], ["H", 0.8333, 0.5, 0.2555], ["H", 0.0, 0.8333, 0.2555], ["H", 1.0, 0.3333, 0.2555], ["O", 0.0024, 0.3685, 0.9266], ["O", 0.8062, 0.7439, 0.8676], ["O", 0.0681, 0.1214, 0.9161], ["O", 0.7166, 0.2133, 0.7363], ["Y", 0.4671, 0.0477, 0.8796], ["O", 0.8245, 0.6689, 0.9581], ["Nb", 0.5137, 0.806, 0.7722], ["Y", 0.8929, 0.3401, 0.7675], ["O", 0.6169, 0.4985, 0.7479], ["O", 0.3681, 0.6822, 0.6346], ["O", 0.246, 0.3838, 0.6921], ["Nb", 0.8693, 0.0321, 0.654], ["O", 0.6457, 0.8104, 0.7974], ["O", 0.7144, 0.8677, 0.6341], ["O", 0.6562, 0.7962, 0.9629], ["Y", 0.616, 0.4405, 0.7903], ["Nb", 0.5271, 0.1364, 0.718], ["O", 0.0648, 0.7728, 0.8337], ["O", 0.5573, 0.2787, 0.8581], ["Y", 0.7734, 0.4782, 0.7195], ["O", 0.5567, 0.7578, 0.8546], ["Y", 0.3521, 0.5703, 0.8633], ["O", 0.6647, 0.1388, 0.683], ["O", 0.3431, 0.5083, 0.8166], ["O", 0.5815, 0.7041, 0.9147], ["O", 0.3915, 0.2766, 0.8096], ["Nb", 0.5147, 0.2654, 0.9321], ["O", 0.8837, 0.9574, 0.8355], ["O", 0.8149, 0.1509, 0.6304], ["O", 0.0898, 0.2489, 0.7964], ["Nb", 0.7038, 0.2535, 0.8329], ["O", 0.1163, 0.5071, 0.7861], ["O", 0.9665, 0.493, 0.7345], ["O", 0.8747, 0.5745, 0.9066], ["Y", 0.0571, 0.407, 0.7028], ["O", 0.6069, 0.1978, 0.9123], ["O", 0.1368, 0.643, 0.9137], ["O", 0.8081, 0.9155, 0.6858], ["O", 0.5912, 0.4537, 0.9174], ["Nb", 0.2526, 0.4581, 0.7836], ["O", 0.9261, 0.1912, 0.6797], ["O", 0.1542, 0.8567, 0.9578], ["O", 0.0707, 0.869, 0.9094], ["O", 0.6618, 0.5899, 0.8257], ["O", 0.8301, 0.6633, 0.6327], ["Nb", 0.3574, 0.2438, 0.8474], ["Nb", 0.1994, 0.521, 0.9393], ["O", 0.658, 0.3109, 0.6345], ["Nb", 0.9279, 0.1695, 0.922], ["O", 0.2712, 0.3304, 0.7552], ["Nb", 0.7714, 0.2679, 0.6559], ["Y", 0.97, 0.6269, 0.658], ["O", 0.5422, 0.9751, 0.9609], ["O", 0.6431, 0.0891, 0.8512], ["O", 0.0256, 0.5676, 0.9624], ["O", 0.2126, 0.5974, 0.678], ["Y", 0.9798, 0.1804, 0.8398], ["O", 0.4096, 0.8714, 0.7896], ["Nb", 0.7085, 0.7764, 0.8361], ["Nb", 0.0895, 0.1439, 0.7641], ["O", 0.4976, 0.5041, 0.9649], ["Y", 0.8078, 0.0647, 0.7206], ["O", 0.3397, 0.1259, 0.909], ["Nb", 0.5705, 0.8768, 0.9316], ["Nb", 0.6391, 0.6258, 0.9424], ["O", 0.4312, 0.4213, 0.8658], ["Y", 0.684, 0.512, 0.8718], ["Y", 0.9793, 0.4534, 0.886], ["O", 0.4352, 0.1196, 0.7516], ["O", 0.1608, 0.1606, 0.8541], ["O", 0.2847, 0.5084, 0.908], ["O", 0.0017, 0.2558, 0.7396], ["O", 0.8278, 0.4408, 0.8528], ["O", 0.6247, 0.3108, 0.9641], ["O", 0.7414, 0.0069, 0.9158], ["O", 0.5892, 0.2162, 0.8017], ["O", 0.3227, 0.0468, 0.8463], ["Y", 0.6887, 0.6866, 0.6632], ["O", 0.3365, 0.1632, 0.9598], ["O", 0.9489, 0.4509, 0.6326], ["Y", 0.3487, 0.8423, 0.6611], ["O", 0.4928, 0.597, 0.688], ["O", 0.1874, 0.3832, 0.9636], ["O", 0.8794, 0.1549, 0.9609], ["O", 0.9209, 0.003, 0.7521], ["O", 0.8682, 0.4143, 0.6829], ["Y", 0.0125, 0.5738, 0.8201], ["O", 0.824, 0.6378, 0.6895], ["O", 0.4864, 0.9956, 0.6337], ["O", 0.3933, 0.6121, 0.7603], ["O", 0.3409, 0.6774, 0.9603], ["O", 0.9239, 0.2264, 0.8819], ["O", 0.1702, 0.046, 0.7775], ["O", 0.4472, 0.8674, 0.9046], ["O", 0.8249, 0.4725, 0.7918], ["O", 0.159, 0.8056, 0.6375], ["O", 0.2046, 0.3793, 0.6345], ["Nb", 0.1634, 0.0303, 0.9351], ["O", 0.1324, 0.5183, 0.8531], ["Y", 0.3592, 0.0464, 0.7936], ["Y", 0.4325, 0.4307, 0.7197], ["Y", 0.0389, 0.9057, 0.8598], ["O", 0.8704, 0.2723, 0.8166], ["O", 0.6043, 0.9176, 0.7424], ["O", 0.0135, 0.0323, 0.6344], ["O", 0.4962, 0.5256, 0.6366], ["Nb", 0.326, 0.5168, 0.6608], ["Nb", 0.015, 0.6862, 0.9325], ["O", 0.4006, 0.9721, 0.7003], ["O", 0.0473, 0.0174, 0.9642], ["O", 0.5391, 0.3046, 0.7051]]}, "structure_after_r2scan": {"lattice_angstrom": [[9.567, 5.524, 0.0], [-9.567, 5.524, 0.0], [0.0, 0.0, 47.154]], "sites_fractional": [["Ga", 0.9938, 0.4918, 0.5956], ["Ga", 0.1628, 0.8274, 0.5982], ["Ga", 0.0009, 0.0008, 0.5948], ["Ga", 0.1702, 0.3399, 0.5961], ["Ga", 0.3369, 0.6686, 0.5961], ["Ga", 0.3341, 0.1661, 0.589], ["Ga", 0.4967, 0.5047, 0.5978], ["Ga", 0.668, 0.8363, 0.5947], ["Ga", 0.4998, 0.9998, 0.5963], ["Ga", 0.6669, 0.3339, 0.5952], ["Ga", 0.83, 0.6654, 0.5944], ["Ga", 0.8304, 0.1658, 0.5911], ["N", 0.1646, 0.6628, 0.5828], ["N", 0.328, 0.9958, 0.5819], ["N", 0.1678, 0.1699, 0.5822], ["N", 0.3342, 0.5025, 0.581], ["N", 0.5017, 0.8351, 0.5813], ["N", 0.4998, 0.337, 0.5827], ["N", 0.6637, 0.667, 0.5816], ["N", 0.8359, 0.0005, 0.5803], ["N", 0.6628, 0.1668, 0.5805], ["N", 0.8306, 0.4989, 0.5807], ["N", 0.0013, 0.8345, 0.5823], ["N", 0.0016, 0.3308, 0.5809], ["Ga", 0.1666, 0.6659, 0.5411], ["Ga", 0.3323, 0.9972, 0.54], ["Ga", 0.1653, 0.1676, 0.5398], ["Ga", 0.334, 0.5011, 0.5404], ["Ga", 0.5002, 0.8332, 0.5404], ["Ga", 0.502, 0.3363, 0.5401], ["Ga", 0.6659, 0.6666, 0.5405], ["Ga", 0.8332, 0.9992, 0.5394], ["Ga", 0.6652, 0.1664, 0.5397], ["Ga", 0.8333, 0.5, 0.54], ["Ga", 0.0007, 0.8332, 0.5407], ["Ga", 0.0011, 0.3341, 0.5398], ["N", 0.0, 0.5, 0.5264], ["N", 0.1667, 0.8333, 0.5264], ["N", 0.0, 0.0, 0.5264], ["N", 0.1667, 0.3333, 0.5264], ["N", 0.3333, 0.6667, 0.5264], ["N", 0.3333, 0.1667, 0.5264], ["N", 0.5, 0.5, 0.5264], ["N", 0.6667, 0.8333, 0.5264], ["N", 0.5, 0.0, 0.5264], ["N", 0.6667, 0.3333, 0.5264], ["N", 0.8333, 0.6667, 0.5264], ["N", 0.8333, 0.1667, 0.5264], ["Ga", 0.0, 0.5, 0.4849], ["Ga", 0.1667, 0.8333, 0.4849], ["Ga", 0.0, 0.0, 0.4849], ["Ga", 0.1667, 0.3333, 0.4849], ["Ga", 0.3333, 0.6667, 0.4849], ["Ga", 0.3333, 0.1667, 0.4849], ["Ga", 0.5, 0.5, 0.4849], ["Ga", 0.6667, 0.8333, 0.4849], ["Ga", 0.5, 0.0, 0.4849], ["Ga", 0.6667, 0.3333, 0.4849], ["Ga", 0.8333, 0.6667, 0.4849], ["Ga", 0.8333, 0.1667, 0.4849], ["N", 0.1667, 0.6667, 0.4713], ["N", 0.3333, 1.0, 0.4713], ["N", 0.1667, 0.1667, 0.4713], ["N", 0.3333, 0.5, 0.4713], ["N", 0.5, 0.8333, 0.4713], ["N", 0.5, 0.3333, 0.4713], ["N", 0.6667, 0.6667, 0.4713], ["N", 0.8333, 1.0, 0.4713], ["N", 0.6667, 0.1667, 0.4713], ["N", 0.8333, 0.5, 0.4713], ["N", 0.0, 0.8333, 0.4713], ["N", 1.0, 0.3333, 0.4713], ["Ga", 0.1667, 0.6667, 0.4298], ["Ga", 0.3333, 1.0, 0.4298], ["Ga", 0.1667, 0.1667, 0.4298], ["Ga", 0.3333, 0.5, 0.4298], ["Ga", 0.5, 0.8333, 0.4298], ["Ga", 0.5, 0.3333, 0.4298], ["Ga", 0.6667, 0.6667, 0.4298], ["Ga", 0.8333, 1.0, 0.4298], ["Ga", 0.6667, 0.1667, 0.4298], ["Ga", 0.8333, 0.5, 0.4298], ["Ga", 0.0, 0.8333, 0.4298], ["Ga", 1.0, 0.3333, 0.4298], ["N", 0.0, 0.5, 0.4162], ["N", 0.1667, 0.8333, 0.4162], ["N", 0.0, 0.0, 0.4162], ["N", 0.1667, 0.3333, 0.4162], ["N", 0.3333, 0.6667, 0.4162], ["N", 0.3333, 0.1667, 0.4162], ["N", 0.5, 0.5, 0.4162], ["N", 0.6667, 0.8333, 0.4162], ["N", 0.5, 0.0, 0.4162], ["N", 0.6667, 0.3333, 0.4162], ["N", 0.8333, 0.6667, 0.4162], ["N", 0.8333, 0.1667, 0.4162], ["Ga", 0.0, 0.5, 0.3747], ["Ga", 0.1667, 0.8333, 0.3747], ["Ga", 0.0, 0.0, 0.3747], ["Ga", 0.1667, 0.3333, 0.3747], ["Ga", 0.3333, 0.6667, 0.3747], ["Ga", 0.3333, 0.1667, 0.3747], ["Ga", 0.5, 0.5, 0.3747], ["Ga", 0.6667, 0.8333, 0.3747], ["Ga", 0.5, 0.0, 0.3747], ["Ga", 0.6667, 0.3333, 0.3747], ["Ga", 0.8333, 0.6667, 0.3747], ["Ga", 0.8333, 0.1667, 0.3747], ["N", 0.1667, 0.6667, 0.3611], ["N", 0.3333, 1.0, 0.3611], ["N", 0.1667, 0.1667, 0.3611], ["N", 0.3333, 0.5, 0.3611], ["N", 0.5, 0.8333, 0.3611], ["N", 0.5, 0.3333, 0.3611], ["N", 0.6667, 0.6667, 0.3611], ["N", 0.8333, 1.0, 0.3611], ["N", 0.6667, 0.1667, 0.3611], ["N", 0.8333, 0.5, 0.3611], ["N", 0.0, 0.8333, 0.3611], ["N", 1.0, 0.3333, 0.3611], ["H", 0.3333, 1.0, 0.3395], ["H", 0.1667, 0.1667, 0.3395], ["H", 0.3333, 0.5, 0.3395], ["H", 0.5, 0.8333, 0.3395], ["H", 0.6667, 0.6667, 0.3395], ["H", 0.6667, 0.1667, 0.3395], ["H", 0.8333, 0.5, 0.3395], ["H", 0.0, 0.8333, 0.3395], ["H", 1.0, 0.3333, 0.3395], ["Ga", 0.0012, 0.5057, 0.9997], ["Ga", 0.1666, 0.8353, 0.9973], ["Ga", 0.0016, 0.0011, 0.002], ["Ga", 0.1675, 0.3366, 0.001], ["Ga", 0.3362, 0.669, 0.9993], ["Ga", 0.3329, 0.1667, 0.9997], ["Ga", 0.4972, 0.4978, 0.0042], ["Ga", 0.6668, 0.83, 0.0013], ["Ga", 0.5047, 0.9967, 0.9987], ["Ga", 0.6626, 0.3293, 0.0012], ["Ga", 0.8328, 0.6663, 0.9991], ["Ga", 0.8374, 0.1653, 0.9982], ["N", 0.1701, 0.672, 0.0129], ["N", 0.3362, 0.9992, 0.0117], ["N", 0.169, 0.1704, 0.0141], ["N", 0.333, 0.5034, 0.0148], ["N", 0.5013, 0.8314, 0.0141], ["N", 0.4968, 0.33, 0.0149], ["N", 0.669, 0.6645, 0.0146], ["N", 0.8333, 0.9982, 0.0138], ["N", 0.6699, 0.1646, 0.0126], ["N", 0.8309, 0.4989, 0.0127], ["N", 0.9998, 0.8305, 0.0132], ["N", 0.9985, 0.3363, 0.013], ["Ga", 0.1677, 0.6682, 0.0544], ["Ga", 0.3336, 0.9993, 0.054], ["Ga", 0.1677, 0.1678, 0.0553], ["Ga", 0.3327, 0.501, 0.0556], ["Ga", 0.4996, 0.8328, 0.0551], ["Ga", 0.4991, 0.3321, 0.0558], ["Ga", 0.668, 0.6671, 0.0556], ["Ga", 0.8331, 0.0001, 0.0551], ["Ga", 0.6673, 0.1656, 0.0544], ["Ga", 0.8332, 0.5003, 0.0547], ["Ga", 0.0002, 0.8322, 0.0547], ["Ga", 0.9992, 0.3337, 0.0546], ["N", 0.0, 0.5, 0.0687], ["N", 0.1667, 0.8333, 0.0687], ["N", 0.0, 0.0, 0.0687], ["N", 0.1667, 0.3333, 0.0687], ["N", 0.3333, 0.6667, 0.0687], ["N", 0.3333, 0.1667, 0.0687], ["N", 0.5, 0.5, 0.0687], ["N", 0.6667, 0.8333, 0.0687], ["N", 0.5, 0.0, 0.0687], ["N", 0.6667, 0.3333, 0.0687], ["N", 0.8333, 0.6667, 0.0687], ["N", 0.8333, 0.1667, 0.0687], ["Ga", 0.0, 0.5, 0.1102], ["Ga", 0.1667, 0.8333, 0.1102], ["Ga", 0.0, 0.0, 0.1102], ["Ga", 0.1667, 0.3333, 0.1102], ["Ga", 0.3333, 0.6667, 0.1102], ["Ga", 0.3333, 0.1667, 0.1102], ["Ga", 0.5, 0.5, 0.1102], ["Ga", 0.6667, 0.8333, 0.1102], ["Ga", 0.5, 0.0, 0.1102], ["Ga", 0.6667, 0.3333, 0.1102], ["Ga", 0.8333, 0.6667, 0.1102], ["Ga", 0.8333, 0.1667, 0.1102], ["N", 0.1667, 0.6667, 0.1237], ["N", 0.3333, 1.0, 0.1237], ["N", 0.1667, 0.1667, 0.1237], ["N", 0.3333, 0.5, 0.1237], ["N", 0.5, 0.8333, 0.1237], ["N", 0.5, 0.3333, 0.1237], ["N", 0.6667, 0.6667, 0.1237], ["N", 0.8333, 1.0, 0.1237], ["N", 0.6667, 0.1667, 0.1237], ["N", 0.8333, 0.5, 0.1237], ["N", 0.0, 0.8333, 0.1237], ["N", 1.0, 0.3333, 0.1237], ["Ga", 0.1667, 0.6667, 0.1652], ["Ga", 0.3333, 1.0, 0.1652], ["Ga", 0.1667, 0.1667, 0.1652], ["Ga", 0.3333, 0.5, 0.1652], ["Ga", 0.5, 0.8333, 0.1652], ["Ga", 0.5, 0.3333, 0.1652], ["Ga", 0.6667, 0.6667, 0.1652], ["Ga", 0.8333, 1.0, 0.1652], ["Ga", 0.6667, 0.1667, 0.1652], ["Ga", 0.8333, 0.5, 0.1652], ["Ga", 0.0, 0.8333, 0.1652], ["Ga", 1.0, 0.3333, 0.1652], ["N", 0.0, 0.5, 0.1788], ["N", 0.1667, 0.8333, 0.1788], ["N", 0.0, 0.0, 0.1788], ["N", 0.1667, 0.3333, 0.1788], ["N", 0.3333, 0.6667, 0.1788], ["N", 0.3333, 0.1667, 0.1788], ["N", 0.5, 0.5, 0.1788], ["N", 0.6667, 0.8333, 0.1788], ["N", 0.5, 0.0, 0.1788], ["N", 0.6667, 0.3333, 0.1788], ["N", 0.8333, 0.6667, 0.1788], ["N", 0.8333, 0.1667, 0.1788], ["Ga", 0.0, 0.5, 0.2203], ["Ga", 0.1667, 0.8333, 0.2203], ["Ga", 0.0, 0.0, 0.2203], ["Ga", 0.1667, 0.3333, 0.2203], ["Ga", 0.3333, 0.6667, 0.2203], ["Ga", 0.3333, 0.1667, 0.2203], ["Ga", 0.5, 0.5, 0.2203], ["Ga", 0.6667, 0.8333, 0.2203], ["Ga", 0.5, 0.0, 0.2203], ["Ga", 0.6667, 0.3333, 0.2203], ["Ga", 0.8333, 0.6667, 0.2203], ["Ga", 0.8333, 0.1667, 0.2203], ["N", 0.1667, 0.6667, 0.2339], ["N", 0.3333, 1.0, 0.2339], ["N", 0.1667, 0.1667, 0.2339], ["N", 0.3333, 0.5, 0.2339], ["N", 0.5, 0.8333, 0.2339], ["N", 0.5, 0.3333, 0.2339], ["N", 0.6667, 0.6667, 0.2339], ["N", 0.8333, 1.0, 0.2339], ["N", 0.6667, 0.1667, 0.2339], ["N", 0.8333, 0.5, 0.2339], ["N", 0.0, 0.8333, 0.2339], ["N", 1.0, 0.3333, 0.2339], ["H", 0.3333, 1.0, 0.2555], ["H", 0.1667, 0.1667, 0.2555], ["H", 0.3333, 0.5, 0.2555], ["H", 0.5, 0.8333, 0.2555], ["H", 0.6667, 0.6667, 0.2555], ["H", 0.6667, 0.1667, 0.2555], ["H", 0.8333, 0.5, 0.2555], ["H", 0.0, 0.8333, 0.2555], ["H", 1.0, 0.3333, 0.2555], ["O", 0.9912, 0.3543, 0.9263], ["O", 0.7833, 0.7247, 0.8675], ["O", 0.0512, 0.1032, 0.9155], ["O", 0.6909, 0.1856, 0.7371], ["Y", 0.4483, 0.0348, 0.8802], ["O", 0.8198, 0.6627, 0.958], ["Nb", 0.4918, 0.7786, 0.7707], ["Y", 0.8685, 0.32, 0.7672], ["O", 0.6, 0.488, 0.7485], ["O", 0.3594, 0.6774, 0.6349], ["O", 0.2327, 0.3783, 0.6922], ["Nb", 0.8587, 0.026, 0.6535], ["O", 0.6203, 0.7843, 0.797], ["O", 0.7073, 0.8631, 0.6333], ["O", 0.6503, 0.7893, 0.9629], ["Y", 0.5921, 0.4195, 0.7903], ["Nb", 0.5105, 0.1314, 0.7181], ["O", 0.0386, 0.749, 0.8343], ["O", 0.5358, 0.2606, 0.8567], ["Y", 0.7603, 0.4782, 0.7198], ["O", 0.5312, 0.7343, 0.8541], ["Y", 0.3275, 0.5461, 0.8622], ["O", 0.6469, 0.1301, 0.6827], ["O", 0.3206, 0.4857, 0.8154], ["O", 0.5663, 0.6951, 0.9152], ["O", 0.3678, 0.2539, 0.8091], ["Nb", 0.5022, 0.2606, 0.9323], ["O", 0.8593, 0.937, 0.8349], ["O", 0.805, 0.145, 0.6303], ["O", 0.068, 0.2259, 0.7959], ["Nb", 0.682, 0.2329, 0.8327], ["O", 0.0924, 0.4843, 0.7859], ["O", 0.944, 0.4758, 0.7349], ["O", 0.8613, 0.5627, 0.9067], ["Y", 0.0421, 0.3972, 0.7033], ["O", 0.5921, 0.1947, 0.9114], ["O", 0.1231, 0.631, 0.9125], ["O", 0.7935, 0.9079, 0.685], ["O", 0.5772, 0.4471, 0.9169], ["Nb", 0.225, 0.4312, 0.7829], ["O", 0.9094, 0.1841, 0.6796], ["O", 0.1474, 0.8492, 0.9574], ["O", 0.0556, 0.8556, 0.9094], ["O", 0.6406, 0.5691, 0.8257], ["O", 0.8223, 0.6577, 0.6327], ["Nb", 0.3337, 0.2219, 0.8469], ["Nb", 0.1871, 0.5118, 0.9391], ["O", 0.6517, 0.3059, 0.6342], ["Nb", 0.9134, 0.1545, 0.9219], ["O", 0.2473, 0.3044, 0.7541], ["Nb", 0.7601, 0.2602, 0.6566], ["Y", 0.9611, 0.62, 0.6582], ["O", 0.5297, 0.9679, 0.9609], ["O", 0.6204, 0.0693, 0.8515], ["O", 0.0232, 0.5572, 0.9616], ["O", 0.1979, 0.5896, 0.6778], ["Y", 0.9564, 0.1608, 0.8396], ["O", 0.3921, 0.8544, 0.786], ["Nb", 0.6845, 0.7555, 0.8358], ["Nb", 0.0717, 0.1216, 0.7636], ["O", 0.4952, 0.4979, 0.9649], ["Y", 0.7896, 0.0491, 0.7203], ["O", 0.3251, 0.1161, 0.9092], ["Nb", 0.5526, 0.8638, 0.9321], ["Nb", 0.6329, 0.6217, 0.9419], ["O", 0.4076, 0.3993, 0.8653], ["Y", 0.6635, 0.493, 0.8711], ["Y", 0.9609, 0.436, 0.8862], ["O", 0.4169, 0.1205, 0.7513], ["O", 0.137, 0.1395, 0.853], ["O", 0.2678, 0.4965, 0.9074], ["O", 0.9808, 0.2405, 0.7399], ["O", 0.8071, 0.4196, 0.8529], ["O", 0.6176, 0.3057, 0.9635], ["O", 0.724, 0.995, 0.9164], ["O", 0.5685, 0.1947, 0.8014], ["O", 0.3005, 0.0268, 0.8468], ["Y", 0.6789, 0.6807, 0.6629], ["O", 0.327, 0.1569, 0.9599], ["O", 0.9421, 0.4466, 0.6325], ["Y", 0.3381, 0.8381, 0.6613], ["O", 0.4812, 0.5883, 0.6878], ["O", 0.1819, 0.3765, 0.9632], ["O", 0.87, 0.144, 0.9609], ["O", 0.9088, 0.9843, 0.7488], ["O", 0.8549, 0.4083, 0.683], ["Y", 0.9875, 0.5516, 0.82], ["O", 0.8143, 0.6338, 0.6893], ["O", 0.4752, 0.9876, 0.6335], ["O", 0.3679, 0.5837, 0.7587], ["O", 0.336, 0.6706, 0.9594], ["O", 0.9044, 0.2089, 0.882], ["O", 0.1467, 0.0203, 0.7777], ["O", 0.4304, 0.858, 0.9054], ["O", 0.8002, 0.4516, 0.7918], ["O", 0.1504, 0.7984, 0.6371], ["O", 0.1976, 0.3747, 0.6343], ["Nb", 0.153, 0.0192, 0.9353], ["O", 0.1075, 0.4926, 0.8522], ["Y", 0.3414, 0.0284, 0.7924], ["Y", 0.4166, 0.4239, 0.7204], ["Y", 0.0157, 0.8862, 0.8595], ["O", 0.847, 0.2499, 0.8158], ["O", 0.589, 0.8837, 0.7407], ["O", 0.0048, 0.0282, 0.6343], ["O", 0.4885, 0.5221, 0.6362], ["Nb", 0.3151, 0.5115, 0.6608], ["Nb", 0.0037, 0.676, 0.9317], ["O", 0.3829, 0.968, 0.7005], ["O", 0.039, 0.0105, 0.9644], ["O", 0.529, 0.3019, 0.7046]]}, "definitions": "The barrier for holes is the channel's valence edge less the insulator's, and that for electrons is the insulator's conduction edge less the channel's. By our own rule, the glass's valence edge passes over one filled level for every 20 anions, which in oxides usually puts it 0.2 to 0.7 eV under the highest, and with nitrogen can put it further. Its conduction edge passes over up to as many empty levels that are spread over fewer than ten atoms.", "run_times": ["r²SCAN and HSE06 on the channel's crystal (4 atoms): 11 s on 16 vCPUs (Intel Xeon).", "melt, quench and vibrations of the glass with PET-MAD, 6 runs (96 atoms): 883 to 2,058 s each on 4 vCPUs (AMD EPYC, Intel Xeon).", "r²SCAN relaxation of the glass in the DFT code, 6 runs (96 atoms): 120 to 1,867 s each on 16 vCPUs (AMD EPYC, Intel Xeon).", "levels of the glass in the DFT code, once with HSE06 and twice with dielectric-dependent PBE0, 6 runs (96 atoms): 196 to 707 s each on 16 vCPUs (AMD EPYC, Intel Xeon).", "melt and quench of the insulator on the channel with PET-MAD, 10 runs (279 atoms): 805 to 2,415 s each on 16 vCPUs (AMD EPYC, Intel Xeon).", "r²SCAN relaxation of the stack in the DFT code, 10 runs (369 atoms): 397 to 847 s each on 16 vCPUs (AMD EPYC, Intel Xeon)."]}